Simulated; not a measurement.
{"formula": "Fe4Pd5Au", "space_group": "P4/mmm", "property": "Bader charges", "method": {"name": "r²SCAN, with Bader's analysis of the density", "program": "our DFT code", "known_error": "In our tests on over 100 crystals, our DFT code's and VASP's mean charges of an element differed by 0.01 e in the median, and by about 0.3 e at most, in perchlorates, where our DFT code's match a calculation with all the electrons."}, "notes": ["Sites are numbered by element in the order of the structure's list, and are given only where an element's atoms differ by 0.05 e or more.", "A Bader charge is not an oxidation state: in a salt it's usually smaller, and in an alloy it also counts how the atoms share the space.", "Our own script averages the atoms' charges, and gives any maximum of the density on a bond between two like atoms of a non-metal or metalloid to those atoms.", "Electrons between the atoms, as in an electride, count as an atom's unless the density has a maximum there.", "The values leave out spin–orbit coupling.", "The remaining notes are on the crystal's structure and ground state.", "r²SCAN puts the magnetic metals Cr, Fe and Co too low in energy beside many of their compounds, so one that has been made can seem unstable, most of all where that element is among its competing phases.", "r²SCAN can give a metal moments that are too large, or that the real one lacks, and can choose the wrong order."], "caution": "The crystal's structure or ground state is in some doubt; see the notes after the results.", "values": {"mean_charges_e": {"Fe": 0.61, "Pd": -0.46, "Au": -0.13}, "charges_of_unlike_sites_e": {"Pd1": -0.59, "Pd2": -0.58, "Pd3": -0.28}, "mean_basin_volumes_Å3": {"Fe": 11.1, "Pd": 16.2, "Au": 17.3}}, "structure": {"cell": {"a": 2.74, "c": 18.966}, "sites": [["Fe", "2g", 0, 0, 0.0973], ["Fe", "2g", 0, 0, 0.2919], ["Pd", "1c", 0.5, 0.5, 0], ["Pd", "2h", 0.5, 0.5, 0.1944], ["Pd", "2h", 0.5, 0.5, 0.386], ["Au", "1b", 0, 0, 0.5]], "relaxed_in": "r²SCAN", "starting_structure": "a calculated one from the Alexandria database"}, "ground_state": {"method": "r²SCAN", "program": "our DFT code", "energy_above_hull_meV_per_atom": 15, "magnetic_order": "ferromagnetic", "kind_of_order_is_decided_in_this_method": false}, "notes_on_the_results": {"notes": ["The remaining notes are on the crystal's structure and ground state.", "The magnetic order is undecided, since the lowest states are too close to rank with confidence."]}, "run_times": {"this_property": ["Our DFT code, r²SCAN single point with Bader charges (10 atoms, 676 k-points, spin-polarised): 33 s on 16 vCPUs (AMD EPYC)."]}}